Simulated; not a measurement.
{"formula": "Ca4Bi3", "space_group": "I-43d", "property": "Bader charges", "method": {"name": "r²SCAN+rVV10, with Bader's analysis of the density", "program": "our DFT code", "known_error": "In our tests on over 100 crystals, our DFT code's and VASP's mean charges of an element differed by 0.01 e in the median, and by about 0.3 e at most, in perchlorates, where our DFT code's match a calculation with all the electrons."}, "notes": ["A Bader charge is not an oxidation state: in a salt it's usually smaller, and in an alloy it also counts how the atoms share the space.", "Our own script averages the atoms' charges, and gives any maximum of the density on a bond between two like atoms of a non-metal or metalloid to those atoms.", "Electrons between the atoms, as in an electride, count as an atom's unless the density has a maximum there.", "The values leave out spin–orbit coupling."], "caution": "The crystal's structure or ground state is in some doubt; see the notes after the results.", "values": {"mean_charges_e": {"Ca": 1.37, "Bi": -1.82}, "mean_basin_volumes_Å3": {"Ca": 15.8, "Bi": 52.5}}, "structure": {"cell": {"a": 9.593}, "sites": [["Ca", "16c", 0.0745, 0.0745, 0.0745], ["Bi", "12a", 0.375, 0, 0.25]], "relaxed_in": "r²SCAN+rVV10", "starting_structure": "a calculated one, made by putting other elements into a structure from the Materials Project or the Crystallography Open Database and relaxing it with the learned potential PET-OMat"}, "ground_state": {"method": "r²SCAN+rVV10", "program": "our DFT code", "energy_above_hull_meV_per_atom": 0, "magnetic_order": "none"}, "notes_on_the_results": {"notes": ["The remaining notes are on the crystal's structure and ground state.", "Spin–orbit coupling takes the ground state's density of states at the Fermi level from 0.71 to 0.42 per eV per atom. So large a change may come from a sharp peak, and is then unreliable."]}, "run_times": {"this_property": ["Our DFT code, r²SCAN+rVV10 single point with Bader charges (14 atoms, 6×6×6 k-mesh): 67 s on 4 vCPUs (AMD EPYC)."]}}